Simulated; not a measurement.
{"formula": "MgAuSn", "space_group": "F-43m", "property": "electron–phonon coupling and superconductivity", "method": {"name": "Harmonic phonons and their coupling to the electrons by linear response in PBEsol, with spin–orbit coupling, and then the isotropic Eliashberg equations, with an assumed μ* of 0.13, the conventional value (arXiv:cond-mat/9604124), which we take at the phonons' root mean square energy", "program": "dft", "known_error": "In our tests on 11 heavy superconductors it gave 0.4 to 3.4 times the measured transition temperatures, and typically 0.8 times."}, "notes": ["The mesh of phonons stands for a supercell 14 Å wide. The electrons' smearing of 0.4 eV, with which the phonons were calculated, can hide a weak charge-density wave. For the sums over the Fermi surface, the phonons and their coupling were interpolated onto a much denser mesh.", "A transition temperature of zero means that none was found down to 0.1 K.", "It's in PBEsol since the DFT code's linear response in r²SCAN doesn't take spin–orbit coupling."], "caution": "Some of these results are doubtful; see the notes after them.", "values": {"electron_phonon_coupling_lambda": 0.3, "lambda_by_the_element_that_moves": {"Mg": 0.07, "Au": 0.12, "Sn": 0.12}, "three_lowest_branches_share_of_lambda_percent": 43, "most_strongly_coupled_share_of_the_zone_that_gives_half_of_lambda_percent": 36, "superconducting_temperature_K": 0.0, "superconducting_temperature_at_other_mu_star_K": {"0.10": 0, "0.16": 0}, "superconducting_temperature_anisotropic_K": 0.0, "sommerfeld_coefficient_with_phonon_enhancement_mJ_per_K2_per_mol_of_formula_units": 3.2, "states_of_both_spins_at_fermi_level_per_eV_per_atom": 0.34, "plasma_energy_eV": 6.3, "root_mean_square_fermi_speed_1e6_m_per_s": 0.98, "coupling_weighted_logarithmic_mean_phonon_energy_meV": 12, "coupling_weighted_root_mean_square_phonon_energy_meV": 16, "lambda_times_mean_square_phonon_energy_meV2": 79, "phonon_energy_below_which_half_of_lambda_lies_meV": 15, "highest_phonon_energy_meV": 28}, "structure": {"cell": {"a": 6.439}, "sites": [["Mg", "4a", 0, 0, 0], ["Au", "4c", 0.25, 0.25, 0.25], ["Sn", "4b", 0.5, 0.5, 0.5]], "relaxed_in": "r²SCAN", "starting_structure": "a measured one from the Crystallography Open Database"}, "ground_state": {"method": "r²SCAN", "program": "dft", "energy_above_hull_meV_per_atom": 0, "magnetic_order": "none"}, "notes_on_the_results": {"notes": ["The values aren't for the structure given, but for the one to which it relaxes again in PBEsol without spin–orbit coupling, where its volume is 0.9% smaller.", "With an eighth of the points on the mesh for the Fermi surface, λ comes out 3% lower. The full mesh's density of states is within 3% of the converged one. The phonons' own mesh wasn't refined. The phonons were calculated directly at none of the wavevectors that would double the primitive cell, so an instability there could be missed."]}, "run_times": {"this_property": ["PBEsol single point (3 atoms, 5×5×5 k-mesh): 5 s on 4 vCPUs (AMD EPYC).", "PBEsol relaxation, 2 runs (3 atoms): 8 s (8×8×8 k-mesh, 5 steps) and 10 s (15×15×15 k-mesh, 4 steps) on 4 vCPUs (AMD EPYC).", "PBEsol+SOC DFPT electron–phonon coupling with its ground state, Boltzmann resistivity and Eliashberg equations (3 atoms, 9×9×9 k-mesh, 3×3×3 q-mesh, 26×26×26 fine k- and q-mesh): 15 min on 60 vCPUs (Intel Xeon).", "Together these used 15 vCPU-hours."]}}